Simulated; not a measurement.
{"formula": "SnBr2", "space_group": "Pnma", "property": "orbital make-up of the electronic states", "method": {"name": "r²SCAN+rVV10, with Löwdin's projections of the states", "program": "our DFT code", "known_error": "In our tests on 61 crystals, our DFT code and VASP agreed within 0.05 eV on a centre and 1 point on a share nine times in ten, but another choice of orbitals often changes a share by 10 to 60% of itself, and typically moves a centre by 0.1 eV, or by 0.3 for an early metal's d and 0.7 for a metal's p."}, "notes": ["Our DFT code projects the states on free atoms' orbitals, made orthogonal by Löwdin's method, and our own script averages over energy, so counts and shares are approximate.", "A shell's centre is the mean energy of the middle 80% of its filled states, over all its element's atoms, and its marks are the means around their 10% and 90% points. Its count includes its share of the bonds, so a formally empty shell has one too.", "Energies are from the valence-band top, and states are counted down to −17 eV. A shell may have gaps between its marks, so its centre is a mean and needn't be a level. Weight in a distant band can pull a mark far out, and the centre too.", "The shares of the highest filled and the lowest empty state are means over any states that are degenerate with them. Those within 0.3 eV can differ, since a flatter band nearby can outweigh that state.", "The rest of the states lies in shells that aren't named, such as most elements' outer s, or in no orbital, as between the atoms.", "These states are calculated without spin–orbit coupling, which would split Br 4p and Sn 5p.", "The remaining notes are on the crystal's structure and ground state.", "The gap of a halide in r²SCAN+rVV10 is typically 25 to 35% too narrow, by our tests."], "values": {"filled_shells": {"Sn 5s": {"electrons_per_atom": 1.9, "centre_eV": -4.85, "lower_mark_eV": -7.1, "upper_mark_eV": -0.4}, "Sn 5p": {"electrons_per_atom": 1.5, "centre_eV": null, "lower_mark_eV": null, "upper_mark_eV": -1.2}, "Br 4p": {"electrons_per_atom": 5.3, "centre_eV": -2.12, "lower_mark_eV": -4.3, "upper_mark_eV": -0.7}}, "shares_within_0.3_eV_of_the_valence_band_top_percent": {"Br 4p": 65, "Sn 5s": 27, "Sn 5p": 7, "the rest": 1}, "shares_within_0.3_eV_of_the_conduction_band_bottom_percent": {"Sn 5p": 75, "Br 4p": 10, "Sn 5s": 2, "the rest": 13}, "shares_of_the_highest_filled_state_percent": {"Br 4p": 61, "Sn 5s": 29, "Sn 5p": 10, "the rest": 1}, "shares_of_the_lowest_empty_state_percent": {"Sn 5p": 77, "Br 4p": 9, "Sn 5s": 1, "the rest": 13}}, "structure": {"cell": {"a": 8.574, "b": 4.181, "c": 10.433}, "sites": [["Sn", "4c", 0.1246, 0.25, 0.1684], ["Br", "4c", 0.0118, 0.25, 0.6799], ["Br", "4c", 0.3334, 0.25, 0.4483]], "relaxed_in": "r²SCAN+rVV10", "starting_structure": "a calculated one from the Materials Project"}, "ground_state": {"method": "r²SCAN+rVV10", "program": "our DFT code", "energy_above_hull_meV_per_atom": 0, "magnetic_order": "none"}, "notes_on_the_results": {"notes": ["Part of Sn 5p lies far down, among the s bands, which pull its lower mark down to −14.0 eV, and can pull its centre too, which comes out at −3.98 eV, so neither is given as a value."]}, "run_times": {"this_property": ["Our DFT code, r²SCAN+rVV10 single point with density of states (12 atoms, 54 k-points, 546-point k-mesh for the density of states): 20 s on 16 vCPUs (AMD EPYC)."]}}